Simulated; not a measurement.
{"formula": "SrYbH2Cl2", "space_group": "P4mm", "property": "electric field gradients and quadrupole couplings", "method": {"name": "r²SCAN", "program": "dft", "known_error": "In our tests on 74 crystals, 83 quadrupole couplings of various elements lay typically 10% from the measured ones, and within 25% four times in five, though small ones can be far off."}, "notes": ["The gradients are for atoms at rest. Vzz is the tensor's principal value of largest size. A coupling is the size of eQVzz/h, for the isotope's tabulated quadrupole moment Q (Stone, IAEA, INDC(NDS)-0833, 2021). A site's number counts its element's sites in the structure's order.", "Spin–orbit coupling is left out, which can move the gradients at and beside Yb. In our tests it moved some heavy elements' by next to nothing, and Bi's in Bi₂Se₃ by over half.", "Our tests had no ²H.", "The remaining notes are on the crystal's structure and ground state.", "r²SCAN binds trivalent Yb too weakly, by about 0.6 eV for each Yb atom beyond its usual error, and divalent YbCl₂ by 0.4, in our tests against measurement.", "r²SCAN puts ytterbium's filled 4f states too high, so the real gap may be much wider than r²SCAN's.", "The ground state's two gaps alone don't show whether spin–orbit coupling has inverted the bands.", "With spin–orbit coupling a gap in r²SCAN is usually too narrow, unless the bands are inverted, so it needn't be nearer the real one than the gap without."], "structure": {"cell": {"a": 3.939, "c": 6.896}, "sites": [["Sr", "1a", 0, 0, 0], ["Yb", "1b", 0.5, 0.5, 0.3983], ["H", "2c", 0.5, 0, 0.212], ["Cl", "1a", 0, 0, 0.5436], ["Cl", "1b", 0.5, 0.5, 0.8376]], "relaxed_in": "r²SCAN", "starting_structure": "a calculated one from the Open Quantum Materials Database"}, "values": {"sites": {"Sr": {"Vzz_1e21_V_per_m2": 0.2, "asymmetry": 0.0, "isotope": "87Sr", "quadrupole_coupling_size_MHz": 1.48, "highest_NQR_line_MHz": 0.247}, "Yb": {"Vzz_1e21_V_per_m2": null}, "H": {"Vzz_1e21_V_per_m2": -0.04, "asymmetry": 0.21, "isotope": "2H", "quadrupole_coupling_size_MHz": 0.0028, "highest_NQR_line_MHz": 0.0022}, "Cl1": {"Vzz_1e21_V_per_m2": -2.57, "asymmetry": 0.0, "Vzz_axis": "along c (towards a neighbouring Sr)", "isotope": "35Cl", "quadrupole_coupling_size_MHz": 5.07, "highest_NQR_line_MHz": 2.53}, "Cl2": {"Vzz_1e21_V_per_m2": 0.167, "asymmetry": 0.0, "Vzz_axis": "along c (towards a neighbouring Yb)", "isotope": "35Cl", "quadrupole_coupling_size_MHz": 0.33, "highest_NQR_line_MHz": 0.165}}}, "ground_state": {"method": "r²SCAN", "program": "dft", "energy_above_hull_meV_per_atom": 44, "magnetic_order": "none"}, "notes_on_the_results": {"notes": ["In 10²¹ V/m², Vzz comes out as +4.13 (asymmetry 0.00) at Yb. That isn't given as a value, since the f shell may be partly filled, and this calculation can't be relied on for which of its orbitals are filled.", "By Löwdin's projections, Cl1's p orbital along the axis of Vzz holds 1.81 electrons, and the two across it 1.79 each on average; Cl2's p orbital along the axis of Vzz holds 1.81 electrons, and the two across it 1.80 each on average. These counts move charge from anions to cations, so they compare only between sites with like neighbours, and to about 0.03 electron. In our tests an imbalance of under 0.2 electron followed the gradient poorly."]}, "run_times": {"this_property": ["r²SCAN single point with electric field gradients (6 atoms, 384 k-points): 15 s on 4 vCPUs (Intel Xeon).", "r²SCAN single point (6 atoms, 384 k-points): 18 s on 4 vCPUs (Intel Xeon).", "Together these used 2.2 vCPU-minutes."]}}